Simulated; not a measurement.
{"formula": "TlIO4", "space_group": "I4_1/a", "property": "band gap under pressure", "method": {"name": "r²SCAN, from cells of slightly less and more volume with the shape and atoms relaxed, at 0 K", "program": "dft", "known_error": "In our tests of r²SCAN on nine mostly stiff crystals without moments, the gap's dE/d ln V was on average 1.0 eV from the measured one and its dE/dP 7 meV per GPa, though a soft crystal's error per GPa can be many times that."}, "notes": ["The slopes leave out spin–orbit coupling, which can change them.", "The remaining notes are on the crystal's structure and ground state.", "The gap in r²SCAN is typically 20 to 30% too narrow, by our tests."], "structure": {"origin_choice": 2, "cell": {"a": 5.906, "c": 12.682}, "sites": [["Tl", "4a", 0, 0.25, 0.125], ["I", "4b", 0, 0.25, 0.625], ["O", "16f", 0.1291, 0.0372, 0.7043]], "relaxed_in": "r²SCAN", "starting_structure": "a calculated one from the Materials Project"}, "values": {"gap_slope_with_pressure_meV_per_GPa": -208, "gap_slope_with_log_volume_eV": 5.55, "least_direct_gap_slope_with_log_volume_eV": 4.98, "hydrostatic_bulk_modulus_GPa": 26.7}, "ground_state": {"method": "r²SCAN", "program": "dft", "energy_above_hull_meV_per_atom": 140, "band_gap_eV": 2.35, "band_gap_with_spin_orbit_eV": 2.32, "magnetic_order": "none"}, "notes_on_the_results": {"notes": ["With 2% less and more volume (steps of 0.02 in ln V), and the shape and atoms relaxed, the pressure changes by +0.57 and −0.50 GPa, which is a bulk modulus of 26.7 GPa. Each 1% of volume changes a by 0.30% and c by 0.41%.", "The r²SCAN gap changes by −113 meV when squeezed and by +109 meV when stretched, so dE/d ln V is 5.55 eV and dE/dP is −208.3 meV per GPa.", "The least direct gap changes by −101 meV when squeezed and by +98 meV when stretched, so its dE/d ln V is 4.98 eV and its dE/dP is −187.0 meV per GPa."]}, "run_times": {"this_property": ["r²SCAN relaxation in a fixed cell, 5 runs (12 atoms, 200 k-points): from 7 s (1 step) to 12 s (3 steps) on 16 vCPUs (AMD EPYC), summing to 44 s.", "r²SCAN single point with band energies, 3 runs (12 atoms, 4×4×4 k-mesh, bands at 41 k-points): 12 to 13 s each on 4 vCPUs (AMD EPYC), summing to 38 s.", "Together these used 14 vCPU-minutes."]}}